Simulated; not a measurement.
{"formula": "LaScS2", "space_group": "R-3m", "property": "orbital make-up of the electronic states", "method": {"name": "r²SCAN, with Löwdin's projections of the states", "program": "our DFT code", "known_error": "In our tests on 61 crystals, our DFT code and VASP agreed within 0.05 eV on a centre and 1 point on a share nine times in ten, but another choice of orbitals often changes a share by 10 to 60% of itself, and typically moves a centre by 0.1 eV, or by 0.3 for an early metal's d and 0.7 for a metal's p."}, "notes": ["Our DFT code projects the states on free atoms' orbitals, made orthogonal by Löwdin's method, and our own script averages over energy, so counts and shares are approximate.", "A shell's centre is the mean energy of the middle 80% of its filled states, over all its element's atoms, and its marks are the means around their 10% and 90% points. Its count includes its share of the bonds, so a formally empty shell has one too.", "Energies are from the Fermi level, and states are counted down to −12 eV, or −17 for La 5d, Sc 3d and S 3p. A shell may have gaps between its marks, so its centre is a mean and needn't be a level. Weight in a distant band can pull a mark far out, and the centre too.", "Densities of states are of both spins, and are converged to about 5%, except beside narrow peaks and in dips. Those at the Fermi level are averaged over about 0.1 eV, so beside a steep edge they take in its tail.", "The rest of the states lies in shells that aren't named, such as most elements' outer s, or in no orbital, as between the atoms. Most metals' empty p shells aren't projected on, so their neighbours' counts and shares take in part of that weight.", "The d shells of La and Sc are wide enough to take in part of the neighbours' states, so their weight in the filled states and at the Fermi level can be too high.", "The f shell of La is empty in the free atom, so its count is mixed in from other states, and its weight in the filled states and at the Fermi level depends much on the projection."], "structure": {"cell": {"a": 3.855, "c": 19.88}, "sites": [["La", "3a", 0, 0, 0], ["Sc", "3b", 0, 0, 0.5], ["S", "6c", 0, 0, 0.2376]], "relaxed_in": "r²SCAN", "starting_structure": "a calculated one from the Alexandria database"}, "values": {"filled_shells": {"La 5d": {"electrons_per_atom": 2.2, "centre_eV": null, "lower_mark_eV": null, "upper_mark_eV": -0.3}, "La 4f": {"electrons_per_atom": 0.2, "centre_eV": -2.5, "lower_mark_eV": -5.4, "upper_mark_eV": -0.1}, "Sc 3d": {"electrons_per_atom": 1.8, "centre_eV": -3.58, "lower_mark_eV": null, "upper_mark_eV": -0.3}, "S 3p": {"electrons_per_atom": 4.6, "centre_eV": -5.02, "lower_mark_eV": -6.3, "upper_mark_eV": -4.1}}, "states_at_the_fermi_level_per_eV_per_atom": 0.46, "mean_states_per_eV_per_atom_in_ranges_from_the_fermi_level": {"−1.5 to 0 eV": 0.31, "−0.3 to 0 eV": 0.44, "0 to 0.3 eV": 0.57, "0 to 1.5 eV": 0.97}, "shares_at_the_fermi_level_percent": {"Sc 3d": 38, "La 5d": 38, "La 4f": 10, "S 3p": 7, "the rest": 7}, "states_at_the_fermi_level_per_eV_per_atom_of_its_element": {"La 5d": 0.7, "La 4f": 0.19, "Sc 3d": 0.71, "S 3p": 0.062}}, "ground_state": {"method": "r²SCAN", "program": "our DFT code", "energy_above_hull_meV_per_atom": 43, "magnetic_order": "none"}, "notes_on_the_results": {"notes": ["Part of La 5d lies far down, among the s bands, which pull its lower mark down to −10.4 eV, and can pull its centre too, which comes out at −3.39 eV, so neither is given as a value.", "Part of Sc 3d lies far down, among the s bands, which pull its lower mark down to −9.1 eV, so that isn't given as a value.", "Within 1.5 eV of the Fermi level the density of states, per eV and atom and averaged over about 0.1 eV, is highest (2.35) at the upper end of that range. Within 1.5 eV of the Fermi level it is lowest (0.13) at the lower end of that range."]}, "run_times": {"this_property": ["Our DFT code, r²SCAN single point with density of states (4 atoms, 11×11×11 k-mesh, 20×20×20 k-mesh for the density of states): 12 s on 16 vCPUs (AMD EPYC)."]}}